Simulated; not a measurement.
{"formula": "Pd4S", "space_group": "P-42_1c", "property": "vacancy", "of": {"defect": "S vacancy", "charge": 0}, "method": {"name": "r²SCAN supercell, relaxed in a fixed cell", "program": "dft", "known_error": "In 25 pure metals the vacancy's energy was 0.3 eV from the measured one on average and up to 1.1 eV off; no alloy or metallic compound was checked, and of magnetic compounds only two oxides, whose O vacancies were 0.3 and 0.9 eV too high."}, "notes": ["It is in a supercell of 80 atoms that repeats every 11.2 Å.", "In the compound the chemical potential of S is at most its element's, and wherever it is lower, the vacancy costs less by as much."], "values": {"formation_energy_with_its_atom_put_in_its_element_eV": 2.61, "the_same_with_no_atom_moved_eV": 2.85, "element_as": "orthorhombic S₈ (space group Fddd)", "change_of_net_moment_muB": 0.0}, "structure": {"cell": {"a": 5.15, "c": 5.617}, "sites": [["Pd", "8e", 0.1488, 0.2676, 0.3421], ["S", "2a", 0, 0, 0]], "relaxed_in": "r²SCAN", "starting_structure": "a calculated one from the Materials Project"}, "ground_state": {"method": "r²SCAN", "program": "dft", "energy_above_hull_meV_per_atom": 0, "magnetic_order": "none"}, "notes_on_the_results": {"notes": ["Relaxing moves the nearest atoms: 8 Pd by up to 0.17 Å inwards.", "A learned potential (PET-OMat) gave DFT its first guess, and found no other low minimum by pushing the atoms around this vacancy."]}, "run_times": {"this_property": ["The learned potential PET-OMat, relaxations of a supercell with a vacancy (79 atoms, 1 defect position): 31 s on 16 vCPUs (AMD EPYC).", "r²SCAN relaxation in a fixed cell, 2 runs (3×3×3 k-mesh, 4 steps): 73 s (80 atoms) and 97 s (79 atoms) on 16 vCPUs (AMD EPYC).", "r²SCAN single point, 4 runs (79 atoms): from 65 s (3×3×3 k-mesh) to 3.9 min (5×5×5 k-mesh) on 16 vCPUs (AMD EPYC), summing to 9.7 min.", "r²SCAN single point, 2 runs (10 atoms): 15 s (216 k-points) and 41 s (1,000 k-points) on 4 vCPUs (AMD EPYC).", "Together these used 3.5 vCPU-hours.", "Its runs, timed or not, include those on the perfect crystal, but not any shared ones behind its element's energy."]}}